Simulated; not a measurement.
{"formula": "Mn3O(PO4)3", "space_group": "P2_1/m", "property": "band gap", "method": {"name": "HSE06, without phonons or spin–orbit coupling", "program": "dft", "known_error": "In our tests on 44 magnetic insulators of 3d metals, HSE06 missed the measured gap, mostly an edge of absorption, by 0.7 eV on average, and was usually too wide."}, "notes": ["Those differ slightly, which adds to the error of any difference between the runs, and can by itself fail a check.", "The least direct gap is taken within one spin.", "HSE06 can hold up moments and open a false gap in a compound that is really a metal, as many with one d electron or a mixed valence are.", "Coordinates of k are in the reciprocal axes of the conventional cell.", "The remaining notes are on the crystal's structure and ground state.", "r²SCAN+U can choose the wrong magnetic order, or give one to a crystal that really has none."], "caution": "The crystal's structure or ground state is in some doubt; see the notes after the results.", "values": {"band_gap_eV": 0.87, "gap_type": "indirect", "valence_top_at": "zone-boundary point k = (0.5, 0, 0)", "conduction_bottom_at": "zone-boundary point k = (0, 0, 0.5)", "least_direct_gap_eV": 0.91, "least_direct_gap_at": "zone-boundary point k = (0.5, 0, −0.5)", "sizes_of_the_largest_moments_within_atomic_spheres_μB": {"Mn": 3.25}}, "structure": {"cell": {"a": 7.281, "b": 6.099, "c": 10.342, "beta": 100.28}, "sites": [["Mn", "2a", 0, 0, 0], ["Mn", "2e", 0.237, 0.25, 0.5493], ["Mn", "2e", 0.6261, 0.25, 0.8073], ["P", "2e", 0.2713, 0.25, 0.2273], ["P", "2e", 0.3041, 0.25, 0.8841], ["P", "2e", 0.7835, 0.25, 0.5299], ["O", "2e", 0.0827, 0.25, 0.1165], ["O", "2e", 0.2103, 0.25, 0.3581], ["O", "2e", 0.3513, 0.25, 0.7427], ["O", "2e", 0.5075, 0.25, 0.9579], ["O", "2e", 0.6518, 0.25, 0.6322], ["O", "2e", 0.8746, 0.25, 0.9026], ["O", "2e", 0.9851, 0.25, 0.5987], ["O", "4f", 0.1967, 0.0432, 0.9094], ["O", "4f", 0.2693, 0.5515, 0.5605], ["O", "4f", 0.3797, 0.053, 0.1935]], "relaxed_in": "r²SCAN+U (U = 1.7 eV on Mn)", "starting_structure": "a calculated one from the Materials Project"}, "ground_state": {"method": "r²SCAN+U", "program": "dft", "energy_above_hull_meV_per_atom": 61, "band_gap_eV": 0.0, "magnetic_order": "ferromagnetic", "kind_of_order_is_decided_in_this_method": false}, "notes_on_the_results": {"notes": ["Both edges belong to the majority spin.", "The structure was relaxed as a metal's, since r²SCAN+U leaves it no gap.", "The remaining notes are on the crystal's structure and ground state.", "The magnetic order is undecided, since the lowest states are too close to rank with confidence.", "The crystal comes out as a metal with its U, which suits insulators: a U favours moments, and an order of charges or orbitals that would open a gap can be missed."]}, "run_times": {"this_property": ["HSE06 single point with band energies, 2 runs (38 atoms, 36 k-points, spin-polarised): 82 s (bands at 5 k-points) and 1.9 min (bands at 7 k-points) on 32 vCPUs (AMD EPYC).", "PBEsol+U single point, 2 runs (38 atoms, 8 k-points, spin-polarised): 11 to 12 s each on 4 vCPUs (AMD EPYC).", "PBEsol+U search for the lowest filling of the orbitals (38 atoms, 8 k-points, spin-polarised, light settings): 56 s on 4 vCPUs (Intel Xeon Platinum 8488C).", "HSE06 single point with band energies (38 atoms, 36 k-points, bands at 7 k-points, spin-polarised): 12 min on 32 vCPUs (AMD EPYC).", "Together these used 8.3 vCPU-hours."]}}